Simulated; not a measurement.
{"formula": "ZrO2", "space_group": "P4_2/nmc", "property": "the electronic and static permittivities, Born charges and optical vibrations at Γ", "method": {"name": "the dielectric response, starting from the crystal as relaxed in PBE", "program": "our DFT code", "run_in": "PBE", "as_run": ["Our DFT code calculated the response to a field and the vibrations at Γ by perturbation theory in PBE, for the relaxed crystal."], "by_quantity": ["birefringence: PBE, of the electrons alone, at long wavelengths; in size", "refractive index: PBE, of the electrons alone, at long wavelengths"], "in_general": "Perturbation theory gives the electronic permittivity and, except in most magnets, the Born charges. Where it can't take the ground state's functional, another stands in. Harmonic vibrations give the ions' part. Against measurements, r²SCAN's electronic permittivity was typically 5% off (HSE06's 2%), at worst 31% high or 66% low, and the top frequency 3%. Across 120 crystals, r²SCAN's static permittivity was typically 4% off below 20, and 21% above. Our DFT code gives the electrons' response and force constants. A repeat uses VASP. Our own scripts take slopes where runs give only forces or Berry phases, impose symmetry and sum rules, find the modes, and apply Gonze and Lee's formulas."}, "notes": ["Our DFT code calculated the response to a field and the vibrations at Γ by perturbation theory in PBE, for the relaxed crystal."], "structure": {"origin_choice": 2, "cell": {"a": 3.621, "c": 5.283}, "sites": [["Zr", "2a", 0.75, 0.25, 0.75], ["O", "4d", 0.25, 0.25, 0.0573]], "relaxed_in": "PBE", "starting_structure": "a calculated one from the Materials Project"}, "values": {"electronic_permittivity": 5.48, "static_permittivity": 91.8, "refractive_index": 2.341, "birefringence": 0.159, "lowest_optical_vibration_at_Γ_in_cm⁻¹": 73, "highest_vibration_at_Γ_without_the_longitudinal_shift_in_cm⁻¹": 619, "highest_vibration_at_Γ_with_the_longitudinal_shift_in_cm⁻¹": 721}, "notes_on_the_results": {"notes": ["Electronic permittivity ε∞, with the ions held: 5.73 in the plane of a and b and 4.99 along c, with a mean of 5.48. Well below the gap and above the vibrations, the mean gives a refractive index of 2.341, and the birefringence is 0.159, with the lower index for a field along c.", "Born charges in e, as means over directions: Zr +5.46 (principal values +4.80, +5.79 and +5.79), O −2.73 (principal values −3.79, −2.40 and −2.01).", "Static permittivity, with the ions free and the cell held: 129 in the plane of a and b and 18.5 along c, with a mean of 91.8. Of the 86.4 that the ions add to the mean, 76.2 comes from the vibration at 73 cm⁻¹ (kinetic energy 86% O and 14% Zr). The polar vibrations' mean frequency, weighted by what each adds and taken over inverse squares, is 78 cm⁻¹.", "Optical vibrations at Γ, without the longitudinal shift, in cm⁻¹: 73* (×2), 122 (×2), 279, 301, 320*, 411 (×2), 424* (×2), 572, 614, 619 (×2). Those marked * are infrared-active. The lowest one's kinetic energy is 86% O and 14% Zr, and the highest one's 98% O. With the field that a long polar wave brings, the highest frequency in any direction is 721 cm⁻¹, and that vibration's kinetic energy is 78% O and 22% Zr."]}, "run_times": {"this_calculation": ["Our DFT code, PBE DFPT Γ-point phonons, permittivity and Born charges with their ground state (6 atoms, 150 k-points, 600-point k-mesh for the field's response in a reduced basis): 31 s on 4 vCPUs (AMD EPYC)."]}}